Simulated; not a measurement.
{"formula": "Sc3HfZn2", "space_group": "P4/mmm", "property": "electric field gradients and quadrupole couplings", "method": {"name": "r²SCAN", "program": "dft", "known_error": "In our tests on 74 crystals, 83 quadrupole couplings of various elements lay typically 10% from the measured ones, and within 25% four times in five, though small ones can be far off."}, "notes": ["The gradients are for atoms at rest. Vzz is the tensor's principal value of largest size. A coupling is the size of eQVzz/h, for the isotope's tabulated quadrupole moment Q (Stone, IAEA, INDC(NDS)-0833, 2021). A site's number counts its element's sites in the structure's order.", "Spin–orbit coupling is left out, which can move the gradients at and beside Hf. In our tests it moved some heavy elements' by next to nothing, and Bi's in Bi₂Se₃ by over half."], "caution": "Some of these results are doubtful; see the notes after them.", "values": {"sites": {"Sc1": {"Vzz_1e21_V_per_m2": -0.47, "asymmetry": 0.0, "Vzz_axis": "along c", "isotope": "45Sc", "quadrupole_coupling_size_MHz": 2.48, "highest_NQR_line_MHz": 0.532}, "Sc2": {"Vzz_1e21_V_per_m2": -1.49, "asymmetry": 0.0, "Vzz_axis": "along c", "isotope": "45Sc", "quadrupole_coupling_size_MHz": 7.93, "highest_NQR_line_MHz": 1.7}, "Hf": {"Vzz_1e21_V_per_m2": 3.83, "asymmetry": 0.0, "isotope": "177Hf", "quadrupole_coupling_size_MHz": 312, "highest_NQR_line_MHz": 66.9}, "Zn": {"Vzz_1e21_V_per_m2": -0.93, "asymmetry": 0.0, "isotope": "67Zn", "quadrupole_coupling_size_MHz": 2.74, "highest_NQR_line_MHz": 0.823}}}, "structure": {"cell": {"a": 3.241, "c": 11.495}, "sites": [["Sc", "1a", 0, 0, 0], ["Sc", "2g", 0, 0, 0.3056], ["Hf", "1d", 0.5, 0.5, 0.5], ["Zn", "2h", 0.5, 0.5, 0.1497]], "relaxed_in": "r²SCAN", "starting_structure": "a calculated one from the Alexandria database"}, "ground_state": {"method": "r²SCAN", "program": "dft", "energy_above_hull_meV_per_atom": 44, "magnetic_order": "none"}, "notes_on_the_results": {"notes": ["At Hf and Zn, a coarser mesh of k-points may change the gradient by up to a quarter, or by 0.04 × 10²¹ V/m² where it is small."]}, "run_times": {"this_property": ["r²SCAN single point with electric field gradients (6 atoms, 3,240 k-points): 13 s on 16 vCPUs (AMD EPYC).", "r²SCAN single point with electric field gradients (6 atoms, 1,536 k-points): 21 s on 4 vCPUs (AMD EPYC).", "Together these used 4.9 vCPU-minutes."]}}